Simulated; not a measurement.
{"formula": "ZrSe2", "space_group": "P-3m1", "property": "the electronic and static permittivities, Born charges and optical vibrations at Γ", "method": {"name": "the dielectric response, starting from the crystal as relaxed in r²SCAN0", "program": "our DFT code", "run_in": "r²SCAN0", "as_run": ["Our DFT code calculated the response to a field and the vibrations at Γ by perturbation theory in r²SCAN0, for the relaxed crystal."], "by_quantity": ["birefringence: r²SCAN0, of the electrons alone, at long wavelengths; in size", "refractive index: r²SCAN0, of the electrons alone, at long wavelengths"], "in_general": "Perturbation theory gives the electronic permittivity and, except in most magnets, the Born charges. Where it can't take the ground state's functional, another stands in. Harmonic vibrations give the ions' part. Against measurements, r²SCAN's electronic permittivity was typically 5% off (HSE06's 2%), at worst 31% high or 66% low, and the top frequency 3%. Across 120 crystals, r²SCAN's static permittivity was typically 4% off below 20, and 21% above. Our DFT code gives the electrons' response and force constants. A repeat uses VASP. Our own scripts take slopes where runs give only forces or Berry phases, impose symmetry and sum rules, find the modes, and apply Gonze and Lee's formulas.", "caveats": ["Those differ slightly, which adds to the error of any difference between the runs, and can by itself fail a check."]}, "notes": ["Our DFT code calculated the response to a field and the vibrations at Γ by perturbation theory in r²SCAN0, for the relaxed crystal."], "values": {"electronic_permittivity": 7.73, "static_permittivity": 31.0, "refractive_index": 2.78, "birefringence": 0.872, "lowest_optical_vibration_at_Γ_in_cm⁻¹": 118, "highest_vibration_at_Γ_without_the_longitudinal_shift_in_cm⁻¹": 263, "highest_vibration_at_Γ_with_the_longitudinal_shift_in_cm⁻¹": 275}, "structure": {"cell": {"a": 3.806, "c": 6.432}, "sites": [["Zr", "1a", 0, 0, 0], ["Se", "2d", "1/3", "2/3", 0.2408]], "relaxed_in": "r²SCAN0", "starting_structure": "a calculated one from the Materials Project"}, "notes_on_the_results": {"notes": ["Electronic permittivity ε∞, with the ions held: 9.24 in the plane of a and b and 4.70 along c, with a mean of 7.73. Well below the gap and above the vibrations, the mean gives a refractive index of 2.780, and the birefringence is 0.872, with the lower index for a field along c.", "Born charges in e, as means over directions: Zr +5.08 (principal values +1.72, +6.76 and +6.76), Se −2.54 (principal values −3.38, −3.38 and −0.86).", "Static permittivity, with the ions free and the cell held: 43.9 in the plane of a and b and 5.15 along c, with a mean of 31.0. Of the 23.2 that the ions add to the mean, 23.1 comes from the vibration at 118 cm⁻¹ (kinetic energy 63% Zr and 37% Se). The polar vibrations' mean frequency, weighted by what each adds and taken over inverse squares, is 118 cm⁻¹.", "Optical vibrations at Γ, without the longitudinal shift, in cm⁻¹: 118* (×2), 151 (×2), 196, 263*. Those marked * are infrared-active. The lowest one's kinetic energy is 63% Zr and 37% Se, and the highest one's 63% Zr and 37% Se. With the field that a long polar wave brings, the highest frequency in any direction is 275 cm⁻¹."]}, "run_times": {"this_calculation": ["Our DFT code, r²SCAN0 DFPT Γ-point phonons with their ground state (3 atoms, 320 k-points): 3.5 min on 32 vCPUs (Intel Xeon).", "Our DFT code, r²SCAN0 single point (3 atoms, 144 k-points): 11 s on 16 vCPUs (AMD EPYC).", "Our DFT code, r²SCAN0 DFPT permittivity and Born charges with their ground state (3 atoms, 144 k-points): 3.4 min on 16 vCPUs (Intel Xeon).", "Our DFT code, r²SCAN0 DFPT permittivity and Born charges with their ground state (3 atoms, 450 k-points): 5.8 min on 32 vCPUs (Intel Xeon).", "Our DFT code, r²SCAN DFPT permittivity and Born charges with their ground state (3 atoms, 144 k-points): 43 s on 4 vCPUs (Intel Xeon).", "Our DFT code, r²SCAN DFPT permittivity and Born charges with their ground state (3 atoms, 320 k-points, 1,568-point k-mesh for the density and further k-points of its own for the field's response): 76 s on 4 vCPUs (Intel Xeon).", "Together these used 6.0 vCPU-hours."]}}